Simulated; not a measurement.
{"formula": "HfTi2IrAu2Al3", "space_group": "Amm2", "property": "Mössbauer parameters", "of": {"nucleus": "193Ir"}, "method": {"name": "r²SCAN", "program": "dft", "known_error": "These runs use's own PAW data, which differ from the ground state's."}, "notes": ["Spin–orbit coupling is left out, which can move the gradients at and beside Hf, Ir and Au. In our tests it moved some heavy elements' by next to nothing, and Bi's in Bi₂Se₃ by over half."], "structure": {"cell": {"a": 4.038, "b": 11.472, "c": 6.562}, "sites": [["Hf", "2a", 0, 0, 0], ["Ti", "4d", 0, 0.2023, 0.389], ["Ir", "2a", 0, 0, 0.5816], ["Au", "4e", 0.5, 0.1698, 0.0908], ["Al", "2b", 0.5, 0, 0.3451], ["Al", "4e", 0.5, 0.1217, 0.7097]], "relaxed_in": "r²SCAN", "starting_structure": "a calculated one from the Open Quantum Materials Database"}, "values": {"sites": {"Ir": {"isomer_shift_mm_per_s": 1.59, "quadrupole_splitting_mm_per_s": -2.29, "Vzz_1e21_V_per_m2": -14.7, "asymmetry": 0.26, "Vzz_axis": "along a"}}}, "ground_state": {"method": "r²SCAN", "program": "dft", "energy_above_hull_meV_per_atom": 20, "magnetic_order": "none"}, "notes_on_the_results": {"notes": ["The parameters are for atoms at rest. Velocities are for the γ ray of 73 keV. The splitting has the sign of eQVzz, for the ground level's tabulated quadrupole moment Q of +751 mb (Stone, IAEA, INDC(NDS)-0833, 2021).", "By Löwdin's projections in the DFT code, Ir's d orbitals hold 8.09 electrons, and dxy + dx²−y² − (dxz + dyz)/2 − dz² is −0.06, with z along the axis of Vzz. These counts move charge from anions to cations, so they compare only between sites with like neighbours, and to about 0.03 electron. A positive imbalance makes Vzz more positive, but uneven p orbitals, which aren't counted, often outweigh it.", "The isomer shift is against Ir metal, from the density at the nucleus by a straight line that is fitted to the measured shifts of 7 sites. So few sites make the known error itself unsure, and five of them are complex ions, which we calculated in salts of our own choice."]}, "run_times": {"this_property": ["r²SCAN single point with electric field gradients (9 atoms, 2,560 k-points): 4.2 min on 4 vCPUs (Intel Xeon).", "r²SCAN single point with electric field gradients on a coarser k-mesh as a check (9 atoms, 1,200 k-points): 76 s on 4 vCPUs (Intel Xeon).", "r²SCAN single point (9 atoms, 648 k-points): 51 s on 4 vCPUs (AMD EPYC).", "Together these used 25 vCPU-minutes."]}}